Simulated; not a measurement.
{"formula": "Sr3EuN2Cl2", "space_group": "Cm", "property": "Mössbauer parameters", "of": {"nucleus": "151Eu"}, "method": {"name": "r²SCAN", "program": "dft", "known_error": "In our tests its isomer shifts missed 26 measured ones by 1.3 mm/s on average, of a range of 14."}, "notes": ["The parameters are for atoms at rest. Velocities are for the γ ray of 21.54 keV. The coupling is eQVzz, for the ground level's tabulated quadrupole moment Q of +903 mb (Stone, IAEA, INDC(NDS)-0833, 2021).", "The isomer shift is against EuF₃, from the density at the nucleus by a straight line that is fitted to the measured shifts of 26 sites. It spreads the shifts of Eu(II) about half as widely again as they are measured. For Eu(III) it has held only in oxides and a fluoride. Beside Cl and Br, r²SCAN left that ion partly divalent, and its shift 4 mm/s too low. We haven't compared this nucleus's calculated couplings with measured ones.", "Spin–orbit coupling is left out, which can move the gradients at and beside Eu. In our tests it moved some heavy elements' by next to nothing, and Bi's in Bi₂Se₃ by over half.", "The gradients are those of the magnetic state, whose order, uneven filling of the orbitals or slight distortion can give a site a gradient or an asymmetry that the structure's symmetry forbids.", "The remaining notes are on the crystal's structure and ground state.", "r²SCAN can make the volume of a compound of divalent Eu 5% too small.", "r²SCAN puts europium's filled 4f states too high, so the real gap may be much wider than r²SCAN's.", "r²SCAN can choose the wrong magnetic order, or give one to a crystal that really has none."], "caution": "The crystal's structure or ground state is in some doubt; see the notes after the results.", "structure": {"cell": {"a": 14.213, "b": 3.854, "c": 6.671, "beta": 98.93}, "sites": [["Sr", "2a", 0, 0, 0], ["Sr", "2a", 0.1963, 0, 0.7345], ["Sr", "2a", 0.5031, 0, 0.5024], ["Eu", "2a", 0.6897, 0, 0.2272], ["N", "2a", 0.1004, 0, 0.362], ["N", "2a", 0.5994, 0, 0.8732], ["Cl", "2a", 0.3477, 0, 0.1203], ["Cl", "2a", 0.8494, 0, 0.6143]], "relaxed_in": "r²SCAN", "starting_structure": "a calculated one, made by putting other elements into a structure from the Materials Project or the Crystallography Open Database and relaxing it with the learned potential PET-OMat"}, "values": {"sites": {"Eu": {"isomer_shift_mm_per_s": -8.8, "quadrupole_coupling_mm_per_s": 10.21, "Vzz_1e21_V_per_m2": 8.13, "asymmetry": 0.21, "Vzz_axis": "along a"}}}, "ground_state": {"method": "r²SCAN", "program": "dft", "energy_above_hull_meV_per_atom": 9, "magnetic_order": "ferromagnetic", "kind_of_order_is_decided_in_this_method": false}, "notes_on_the_results": {"notes": ["No hyperfine field is given, since in our tests at Eu and Gd its contact part was 3 to 8 times the whole measured field.", "The remaining notes are on the crystal's structure and ground state.", "The magnetic order is undecided, since the lowest states are too close to rank with confidence."]}, "run_times": {"this_property": ["r²SCAN single point with electric field gradients, 2 runs (8 atoms, spin-polarised): 2.8 min (2,304 k-points) and 3.0 min (1,152 k-points) on 16 vCPUs (Intel Xeon)."]}}